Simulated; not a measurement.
{"formula": "AgAlS2", "space_group": "R3m", "property": "lattice thermal conductivity", "of": {"temperature_K": 300}, "method": {"name": "harmonic phonons by finite displacements in r²SCAN", "program": "Our DFT code for the forces and phonopy 4.13 for the interpolation, with our own scripts for the force constants and sums", "known_error": "In our tests of r²SCAN, 11 of 136 crystals with a measured structure had an imaginary mode, and in 7 crystals whose lowest mode was at 20i to 73i cm⁻¹, VASP's lay within 9 cm⁻¹ of it."}, "notes": ["Wavevectors q are in the reciprocal axes of the conventional cell.", "The remaining notes are on the crystal's structure and ground state.", "r²SCAN puts Cu's and Ag's filled d levels too high, so such a compound's gap is typically 0.6 to 1.1 eV too narrow, and can close."], "caution": "Some of these results are doubtful; see the notes after them.", "values": {"conductivity_W_per_m_K": null}, "structure": {"cell": {"a": 3.517, "c": 20.664}, "sites": [["Ag", "3a", 0, 0, 0], ["Al", "3a", 0, 0, 0.1563], ["S", "3a", 0, 0, 0.4226], ["S", "3a", 0, 0, 0.8832]], "relaxed_in": "r²SCAN", "starting_structure": "a calculated one from the Materials Project"}, "ground_state": {"method": "r²SCAN", "program": "our DFT code", "energy_above_hull_meV_per_atom": 89, "magnetic_order": "none"}, "notes_on_the_results": {"notes": ["No conductivity was calculated, since the Boltzmann equation needs every phonon to be real.", "There are imaginary modes at 8 of the 8 wavevectors that were calculated. The lowest calculated mode is 28i cm⁻¹ at q = (1/4, 1/4, 3/2). It has 100% of its kinetic energy on Ag, and moves the atoms mostly perpendicular to c. Ag moves furthest. So the crystal would distort at 0 K, unless zero-point motion prevents it. Heat can make such a structure stable, which harmonic phonons can't show.", "The remaining notes are on the crystal's structure and ground state.", "The crystal lies 89 meV per atom above another structure of this formula, a measured one (COD 1509153) in space group I-42d."]}, "run_times": {"this_property": ["Our DFT code, r²SCAN single point, 29 runs: from 13 s (4 atoms, 512 k-points) to 76 s (8 atoms, 256 k-points) on 4 vCPUs (Intel Xeon), summing to 21 min.", "Our DFT code, r²SCAN single point, 28 runs (16 atoms, 128 k-points): 8 to 53 s each on 16 vCPUs, summing to 8.6 min.", "Our DFT code, r²SCAN DFPT permittivity and Born charges with their ground state (4 atoms, 242 k-points, further k-points of its own for the field's response): 31 s on 4 vCPUs (Intel Xeon).", "phonopy, phonon spectrum and thermal properties from given force constants (4 atoms): 2 s on 4 vCPUs (AMD EPYC).", "phonopy, phonon density of states from given force constants (4 atoms): 2 s on 4 vCPUs (AMD EPYC).", "Together these used 3.7 vCPU-hours."]}}